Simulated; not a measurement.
{"formula": "CuCo2F6", "space_group": "P4_2/mnm", "property": "electric field gradients and quadrupole couplings", "method": {"name": "r²SCAN+U (U = 2.3 eV on Co)", "program": "dft", "known_error": "In our tests on 74 crystals, none a known magnet or with a U, 83 quadrupole couplings lay typically 10% from the measured ones, but small ones can be far off, and in four salts with nearly degenerate d orbitals Fe's Mössbauer splittings were mostly 1.6 to 3 times too large."}, "notes": ["The gradients are for atoms at rest. Vzz is the tensor's principal value of largest size. A coupling is the size of eQVzz/h, for the isotope's tabulated quadrupole moment Q (Stone, IAEA, INDC(NDS)-0833, 2021). A site's number counts its element's sites in the structure's order.", "The gradients are those of the magnetic state, whose order, uneven filling of the orbitals or slight distortion can give a site a gradient or an asymmetry that the structure's symmetry forbids. Where it makes a site's atoms differ, the largest is given. An NQR line leaves out the hyperfine field of that order, which would split it.", "The remaining notes are on the crystal's structure and ground state.", "r²SCAN+U can choose the wrong magnetic order, or give one to a crystal that really has none."], "caution": "Some of these results are doubtful; see the notes after them.", "structure": {"cell": {"a": 4.616, "c": 9.682}, "sites": [["Cu", "2a", 0, 0, 0], ["Co", "4e", 0, 0, 0.3332], ["F", "4f", 0.2948, 0.2948, 0], ["F", "8j", 0.3031, 0.3031, 0.3315]], "relaxed_in": "r²SCAN+U (U = 2.3 eV on Co)", "starting_structure": "a calculated one from the Alexandria database"}, "values": {"sites": {"Cu": {"Vzz_1e21_V_per_m2": 27.7, "asymmetry": 0.26, "Vzz_axis": "at right angles to c (towards a neighbouring F)", "isotope": "63Cu", "quadrupole_coupling_size_MHz": 147, "highest_NQR_line_MHz": 74.5}, "Co": {"Vzz_1e21_V_per_m2": -9.36, "asymmetry": 0.29, "isotope": "59Co", "quadrupole_coupling_size_MHz": 95.0, "highest_NQR_line_MHz": 20.2}, "F1": {"Vzz_1e21_V_per_m2": 9.6, "asymmetry": 0.96}, "F2": {"Vzz_1e21_V_per_m2": -7.25, "asymmetry": 0.51}}}, "ground_state": {"method": "r²SCAN+U", "program": "dft", "energy_above_hull_meV_per_atom": 15, "magnetic_order": "antiferromagnetic"}, "notes_on_the_results": {"notes": ["By Löwdin's projections, Cu's d orbitals hold 9.19 electrons, and dxy + dx²−y² − (dxz + dyz)/2 − dz² is +0.75, with z along the axis of Vzz. These counts move charge from anions to cations, so they compare only between sites with like neighbours, and to about 0.03 electron. A positive imbalance makes Vzz more positive, but uneven p orbitals, which aren't counted, often outweigh it.", "Where the asymmetry is near 1, Vzz's sign and axis say little.", "The remaining notes are on the crystal's structure and ground state.", "The electrons with a U may settle in several states, and this is the lowest that a search found in this cell.", "The crystal has moments on Cu, which has no U, and in our tests on such compounds the gap in r²SCAN+U was typically a third of HSE06's."]}, "run_times": {"this_property": ["r²SCAN+U single point with electric field gradients (18 atoms, 192 k-points, spin-polarised): 19 s on 16 vCPUs (AMD EPYC).", "r²SCAN+U single point (18 atoms, 192 k-points, spin-polarised): 39 s on 16 vCPUs (AMD EPYC).", "Together these used 15 vCPU-minutes."]}}